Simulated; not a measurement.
{"formula": "Sr2HgF6", "space_group": "Immm", "property": "electric field gradients and quadrupole couplings", "method": {"name": "r²SCAN", "program": "dft", "known_error": "These runs use's own PAW data, which differ from the ground state's."}, "notes": ["The gradients are for atoms at rest. Vzz is the tensor's principal value of largest size. A coupling is the size of eQVzz/h, for the isotope's tabulated quadrupole moment Q (Stone, IAEA, INDC(NDS)-0833, 2021). A site's number counts its element's sites in the structure's order.", "Spin–orbit coupling is left out, which can move the gradients at and beside Hg. In our tests it moved some heavy elements' by next to nothing, and Bi's in Bi₂Se₃ by over half.", "We haven't compared a gradient at Hg with measurement, so the known error doesn't cover it.", "The remaining notes are on the crystal's structure and ground state.", "The gap of a halide in r²SCAN is typically 25 to 35% too narrow, by our tests.", "With spin–orbit coupling a gap in r²SCAN is usually too narrow, so it needn't be nearer the real one than the gap without."], "caution": "Some of these results are doubtful; see the notes after them.", "values": {"sites": {"Sr": {"Vzz_1e21_V_per_m2": -0.42, "asymmetry": 0.06, "isotope": "87Sr", "quadrupole_coupling_size_MHz": 3.07, "highest_NQR_line_MHz": 0.512}, "Hg": {"Vzz_1e21_V_per_m2": -1.11, "asymmetry": 0.9, "Vzz_axis": "along c", "isotope": "201Hg", "quadrupole_coupling_size_MHz": 10.4, "highest_NQR_line_MHz": 5.86}, "F1": {"Vzz_1e21_V_per_m2": -3.82, "asymmetry": 0.93}, "F2": {"Vzz_1e21_V_per_m2": 3.91, "asymmetry": 0.01}}}, "structure": {"cell": {"a": 4.045, "b": 5.708, "c": 12.101}, "sites": [["Sr", "4i", 0, 0, 0.3347], ["Hg", "2a", 0, 0, 0], ["F", "4h", 0, 0.2587, 0.5], ["F", "8l", 0, 0.2456, 0.1634]], "relaxed_in": "r²SCAN", "starting_structure": "a calculated one from the Alexandria database"}, "ground_state": {"method": "r²SCAN", "program": "dft", "energy_above_hull_meV_per_atom": 7, "magnetic_order": "none"}, "notes_on_the_results": {"notes": ["Where the asymmetry is near 1, Vzz's sign and axis say little."]}, "run_times": {"this_property": ["r²SCAN single point with electric field gradients (9 atoms, 243 k-points): 8 s on 4 vCPUs (Intel Xeon)."]}}